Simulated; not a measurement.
{"subject": "Diffusion of one Mo adatom on Ru(0001) with Mn in a quarter of its top layer", "series": ["Adatoms on Ru(0001) with Mn in a quarter of its top layer, in which the adatom changes", "Mo adatoms on Ru(0001), with a solute in a quarter of its top layer, in which the solute changes"], "substrate": "The cell has Mn₄Ru₆₀ and one adatom, in 10.76 × 10.76 Å at 60°, and is 21.9 Å high. It was cut from the hcp crystal (a = 2.691 Å in PBEsol, and r²SCAN+rVV10's c/a of 1.577), with close-packed rows along x, and its lowest 32 atoms are held. The added element's arrangement is a chosen model, p(2×2), and wasn't compared with others, such as mixed, clustered or misfitted ones. In PBEsol the slab's moments of over 0.3 μB are all parallel. The clean slab was relaxed in each semilocal method, also from one random shake, which found nothing lower by over 0.02 eV. No other reconstruction was tried, whatever the real face does.", "method": {"PBEsol": "Plane-wave PAW in the DFT code, with a cutoff of 420 eV (the middle of a smooth one), 3 × 3 k-points centred on Γ, Gaussian smearing of 0.15 eV extrapolated to zero, and a dipole correction. Spin is collinear, with a free moment. Each site and saddle is converged to 0.03 eV/Å on DFT's own forces, and each saddle's DFT curvature along its path is negative or nearly zero, unless a doubt says otherwise. Forces had an SCF tolerance of 1e-6 eV an atom, which is looser than the default. Each energy had the default, and the program's search for lower electronic states. In a magnetic slab that search keeps the order of the slab's moments.", "r²SCAN+rVV10": "Converged in the same way at its own lattice constant (+0.2%), with a cutoff of 510 eV. PBEsol's points didn't give its barriers, so it had a search of its own, from those paths.", "RPBE": "Converged in the same way at its own lattice constant (+1.6%), with a cutoff of 420 eV. PBEsol's points didn't give its barriers, so it had a search of its own, from those paths.", "search": "The learned potential PET-OMat-S v1.0.0, corrected to this case's 14 PBEsol points, proposed the structures. From 9 unlike places it found 3 sites and traced 2 paths between sites, and 5 exchanges with one surface atom, of which DFT followed the lowest if it came within about 0.6 eV of the hops. Every energy here is DFT's, but which sites a saddle joins, and the stability of each point in other directions, rest on that corrected potential. An exchange that DFT didn't follow can still end far below the adatom's lowest site.", "left_out": "The energies have no zero-point or thermal part, and no spin–orbit coupling. The cell is neutral, and the surface has no defects but those named."}, "known_errors": ["No measurement on a strained, capped, alloyed or partly covered metal was compared. Against 87 measured barriers on flat faces, mostly of metals, r²SCAN+rVV10's median error is 26% (0.08 eV), more often too high than too low, which misses our mark of 20%. Between cases that share an adatom or a substrate and differ by over 0.1 eV, it has the right order in 169 of 186 pairs, with a mean error of 47% of the mean difference. The measurements have errors too, and those of different laboratories sometimes differ severalfold. On the 67 that all three have, the median errors are 25% in r²SCAN+rVV10, 26% in PBEsol and 19% in RPBE.", "Against 26 measured adsorption energies of metal atoms, nearly all on metals, r²SCAN+rVV10's median error is 26% (0.53 eV; always guessing the measured median gives 15%), and it binds too strongly in 21. That misses our mark of 10%.", "A harder search from other starts, begun on another potential, was made for 24 random cases of this sort. It changed none of 31 barriers by over 0.03 eV, and 2 more had a value in only one of the searches. Rearranged structures are only met by chance, and it met one over 0.1 eV below the usual search's lowest in 1 of those cases. In one its lowest site was 1.6 eV (20%) higher.", "In 15 random cases on flat metals, two more layers with a finer k-mesh and more vacuum changed barriers by a mean of 0.01 eV (2% of their mean size) and at most 0.03 eV, and adsorption energies by a mean of 0.04 eV (1% or less of their mean size) and at most 0.14 eV. In 1 case the larger cell gave no barrier. In one more the two cells' lowest sites were unlike structures, 2.8 eV apart.", "In 11 random cases on flat metals, a wider cell changed barriers by a mean of 0.01 eV (3% of their mean size) and at most 0.07 eV, and adsorption energies by a mean of 0.04 eV (1% of their mean size) and at most 0.11 eV. In one more the two cells' lowest sites were unlike structures, 1.1 eV apart."], "meanings": "An adsorption energy is from the clean slab and the free atom, and is negative where the atom binds. A barrier for hopping is the highest saddle on the lowest route that was found from the adatom's lowest site to a copy of it, less that site's energy. A structure counts as rearranged, and not as a site, if an atom of the slab has left its place, or if the adatom lies over 2 Å below where it would touch the slab from above (by covalent radii).", "doubts": ["Some of these results are doubtful; see the notes after them."], "energies_eV": {"barrier for hopping, in the easiest direction": {"PBEsol": 0.802, "r²SCAN+rVV10": 1.257, "RPBE": 0.954}, "adsorption energy": {"PBEsol": -6.21, "r²SCAN+rVV10": -5.172, "RPBE": -4.936}}, "agreement_between_methods": ["The barrier for hopping spans 0.455 eV among these 3 methods, or 45% of their mean size.", "The adsorption energy spans 1.274 eV among these 3 methods, or 23% of their mean size.", "They agree on the sign of each energy that more than one of them gives."], "rates_per_second": {"about": "At 25, 100, 250 and 400 °C, for crossing one copy of that saddle from the site that its barrier counts from, by transition-state theory with no tunnelling or recrossing. Every method takes PBEsol's prefactors, which treat the adatom alone, on a held slab, as a quantum harmonic oscillator. The prefactors haven't been checked against measurements, and an error of 0.1 eV in a barrier changes a rate 49-fold at 25 °C and 5.6-fold at 400 °C.", "hopping, in the easiest direction": {"prefactor": "3.8e12, 3.8e12, 3.8e12, 3.7e12 (from vibrations of 3.7, 3.7 and 7.6 THz at the site, and 3.8 and 7.2 THz across the saddle)", "PBEsol": "1.1e-1, 5.6e1, 7.1e4, 3.7e6", "r²SCAN+rVV10": "2.2e-9, 4.0e-5, 2.9e0, 1.5e3", "RPBE": "2.8e-4, 4.9e-1, 2.4e3, 2.7e5", "fastest_over_slowest": "4.9e7, 1.4e6, 2.4e4, 2.5e3"}}, "routes_in_PBEsol": {"barrier for hopping, in the easiest direction": "Routes of this height span the whole plane. On the corrected potential one of them has 2 moves, of 2.7 and 2.7 Å, and advances by (2.7, 4.7) Å."}, "sites_and_saddles_in_PBEsol": {"lowest site": {"place": "an hcp hollow (above an atom of the second layer)", "nearest_neighbours_A": "3 Ru at 2.33", "height_over_the_clean_slab's_outermost_atom_A": 1.67, "most_displaced_atom_of_the_slab": "Ru, by 0.12 Å", "adatom's_Bader_charge_e": 0.43, "adatom's_Hirshfeld_moment_muB_along_the_top_layer's": 0.03, "change_in_the_work_function_eV": -0.57, "atoms_around_the_adatom_A": "Mo 0.00 0.00 0.00; Ru 1.44 -0.83 -1.63; Ru -1.44 -0.83 -1.63; Ru 0.00 1.66 -1.63; Mn 0.00 -3.13 -1.62; Mn 2.71 1.57 -1.62; Mn -2.71 1.57 -1.62; Ru 0.00 0.00 -3.77"}, "saddle of the hop": {"energy_over_the_lowest_site_eV": 0.802, "place": "0.3 Å from an fcc hollow (above no atom of the second layer)", "nearest_neighbours_A": "2 Ru at 2.27, 1 Mn at 2.50", "height_over_the_clean_slab's_outermost_atom_A": 1.7, "most_displaced_atom_of_the_slab": "Ru, by 0.13 Å", "adatom's_Bader_charge_e": 0.36, "adatom's_Hirshfeld_moment_muB_along_the_top_layer's": -0.33, "change_in_the_work_function_eV": -0.55, "adatom's_rough_share_of_the_motion_along_the_path": 0.93, "atoms_around_the_adatom_A": "Mo 0.00 0.00 0.00; Ru 1.46 0.48 -1.67; Ru -1.46 0.48 -1.67; Mn 0.00 -1.86 -1.66; Ru 0.00 2.83 -1.70; Ru 2.70 -1.85 -1.72; Ru -2.70 -1.85 -1.72; Ru 0.00 1.27 -3.80; Ru 1.34 -1.05 -3.80; Ru -1.34 -1.05 -3.80"}, "other site 1": {"energy_over_the_lowest_site_eV": 0.18, "place": "0.4 Å from an hcp hollow (above an atom of the second layer)", "nearest_neighbours_A": "1 Mn at 2.13, 2 Ru at 2.39", "height_over_the_clean_slab's_outermost_atom_A": 1.57, "most_displaced_atom_of_the_slab": "Mn, by 0.18 Å", "adatom's_Bader_charge_e": 0.36, "adatom's_Hirshfeld_moment_muB_along_the_top_layer's": -0.07, "change_in_the_work_function_eV": -0.49, "atoms_around_the_adatom_A": "Mo 0.00 0.00 0.00; Mn 1.16 -0.67 -1.65; Ru -1.71 -0.64 -1.54; Ru -0.30 1.80 -1.54; Ru -0.28 -2.89 -1.58; Ru 2.36 1.69 -1.58; Ru -0.31 0.18 -3.66; Ru -3.02 1.74 -1.59; Ru 2.37 -2.91 -1.61; Ru 3.70 -0.60 -1.61"}}, "in_the_other_searches": {"r²SCAN+rVV10": {"lowest site": {"place": "an hcp hollow (above an atom of the second layer)", "nearest_neighbours_A": "3 Ru at 2.33", "size_of_the_adatom's_moment_muB": 0.09}, "saddle of the easiest hop": {"place": "0.2 Å from a bridge", "nearest_neighbours_A": "1 Ru at 2.22, 1 Mn at 2.32, 1 Ru at 2.62", "size_of_the_adatom's_moment_muB": 1.1}}, "RPBE": {"lowest site": {"place": "an hcp hollow (above an atom of the second layer)", "nearest_neighbours_A": "3 Ru at 2.36", "size_of_the_adatom's_moment_muB": 0.04}, "saddle of the easiest hop": {"place": "0.3 Å from an fcc hollow (above no atom of the second layer)", "nearest_neighbours_A": "1 Mn at 2.28, 1 Ru at 2.30, 1 Ru at 2.47", "size_of_the_adatom's_moment_muB": 0.59}}}, "clean_surface": {"work_function_eV": {"PBEsol": 5.01, "r²SCAN+rVV10": 4.92, "RPBE": 4.65}, "top_layer's_d_band_centre_from_the_Fermi_level_eV": {"PBEsol": {"Mn": -0.55, "Ru": -1.44}}, "largest_Hirshfeld_moment_of_an_atom_muB": {"PBEsol": 2.95, "r²SCAN+rVV10": 3.89, "RPBE": 3.46}}, "free_atom": {"moment_muB": {"PBEsol": 6.0, "r²SCAN+rVV10": 6.0, "RPBE": 6.0}}, "notes_on_the_results": {"doubts": ["For the saddle of the hop, the program warned in r²SCAN+rVV10 that it couldn't confirm the electronic state as the lowest."]}, "run_times": ["r²SCAN+rVV10 relaxation of a bulk metal in the DFT code (2 atoms): 12 s on 8 vCPUs (AMD EPYC).", "r²SCAN+rVV10 relaxation of a clean slab (64 atoms): 424 s on 16 vCPUs (AMD EPYC).", "PBEsol relaxation of a bulk metal in the DFT code (2 atoms): 8 s on 8 vCPUs (AMD EPYC).", "PBEsol relaxation of a clean slab, 2 runs (64 atoms): 41 to 167 s each on 16 vCPUs (AMD EPYC).", "search for sites and paths on the learned potential PET-OMat-S v1.0.0 (65 atoms): 239 s on 8 vCPUs (Intel Xeon).", "PBEsol single points that steer the search in the DFT code, 3 runs (65 atoms): 245 to 621 s each on 16 vCPUs (AMD EPYC, Intel Xeon).", "search for sites and paths on the learned potential PET-OMat-S v1.0.0, corrected to the DFT points so far, 6 runs (65 atoms): 97 to 214 s each on 8 vCPUs (AMD EPYC, Intel Xeon).", "PBEsol points that settle a minimum, and its search for lower states, in the DFT code, 2 runs (65 atoms): 319 to 362 s each on 16 vCPUs (AMD EPYC, Intel Xeon).", "PBEsol points that settle a saddle, and its search for lower states, in the DFT code (65 atoms): 746 s on 16 vCPUs (Intel Xeon).", "PBEsol single point of a clean slab, with the search for lower states, in the DFT code (64 atoms): 182 s on 16 vCPUs (AMD EPYC).", "PBEsol states of a free atom in the DFT code (1 atoms): 10 s on 8 vCPUs (AMD EPYC).", "PBEsol single points for the adatom's vibrations in the DFT code, 2 runs (65 atoms): 226 to 301 s each on 16 vCPUs (AMD EPYC).", "r²SCAN+rVV10 single point of a clean slab, with the search for lower states, in the DFT code (64 atoms): 345 s on 16 vCPUs (AMD EPYC).", "r²SCAN+rVV10 states of a free atom in the DFT code (1 atoms): 32 s on 8 vCPUs (AMD EPYC).", "r²SCAN+rVV10 points that settle a minimum, and its search for lower states, in the DFT code, 3 runs (65 atoms): 1,587 to 2,246 s each on 16 vCPUs (Intel Xeon).", "r²SCAN+rVV10 points that settle a saddle, and its search for lower states, in the DFT code (65 atoms): 5,369 s on 16 vCPUs (Intel Xeon).", "RPBE relaxation of a bulk metal in the DFT code (2 atoms): 8 s on 8 vCPUs (AMD EPYC).", "RPBE relaxation of a clean slab, 2 runs (64 atoms): 40 to 237 s each on 16 vCPUs (AMD EPYC).", "RPBE single point of a clean slab, with the search for lower states, in the DFT code (64 atoms): 200 s on 16 vCPUs (AMD EPYC).", "RPBE states of a free atom in the DFT code (1 atoms): 9 s on 8 vCPUs (AMD EPYC).", "RPBE points that settle a minimum, and its search for lower states, in the DFT code, 2 runs (65 atoms): 270 to 584 s each on 16 vCPUs (AMD EPYC).", "RPBE points that settle a saddle, and its search for lower states, in the DFT code (65 atoms): 1,330 s on 16 vCPUs (AMD EPYC).", "RPBE single points that steer the search in the DFT code (65 atoms): 314 s on 16 vCPUs (Intel Xeon)."]}